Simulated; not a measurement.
{"formula": "C18H16MnN5O4", "space_group": "P-1", "property": "effective masses", "method": {"name": "r²SCAN+rVV10 without spin–orbit coupling or phonons, as the bare bands' conductivity masses, averaged over each edge's carriers at 300 K", "program": "The DFT code and BoltzTraP2 26.3.1", "known_error": "We have no test on magnets or on bands as narrow as its electrons', whose masses depend strongly on the functional, and whose real carriers often hop as small polarons."}, "notes": ["A carrier's mass is the harmonic mean over directions.", "The distance to the next band is the least at one k-point, among the states within 0.1 eV of the edge.", "The moments are held in their order, which a real crystal may have lost at 300 K. Another order, even of nearly the same energy, can halve or double a heavy mass.", "Values are capped at 50 mₑ. A heavier mass is only rough, and the interpolation's noise can make it far too light.", "The remaining notes are on the crystal's structure and ground state.", "r²SCAN makes azides too stable beside N₂. So an azide can seem stable though the real one would release energy by giving off N₂.", "Without a U, the gap in r²SCAN+rVV10 of a compound with moments on an open d shell can be several times too narrow.", "r²SCAN+rVV10 can choose the wrong magnetic order, or give one to a crystal that really has none."], "caution": "Some of these results are doubtful; see the notes after them.", "structure": {"cell": {"a": 6.226, "b": 6.582, "c": 11.727, "alpha": 79.23, "beta": 82.77, "gamma": 60.38}, "sites": [["Mn", "1a", 0, 0, 0], ["C", "2i", 0.018, 0.9569, 0.7533], ["C", "2i", 0.1428, 0.0946, 0.7168], ["C", "2i", 0.1814, 0.158, 0.5979], ["C", "2i", 0.1542, 0.2525, 0.1407], ["C", "2i", 0.1719, 0.2484, 0.2702], ["C", "2i", 0.2376, 0.1567, 0.801], ["C", "2i", 0.3122, 0.2789, 0.5611], ["C", "2i", 0.3731, 0.2776, 0.761], ["C", "2i", 0.4093, 0.3366, 0.6436], ["O", "2i", 0.0394, 0.1233, 0.3283], ["O", "2i", 0.2124, 0.1025, 0.9133], ["N", "1e", 0.5, 0.5, 0], ["N", "2i", 0.0421, 0.1018, 0.1408], ["N", "2i", 0.3266, 0.6272, 0.0529], ["H", "2i", 0.0358, 0.4293, 0.0964], ["H", "2i", 0.1077, 0.1093, 0.5351], ["H", "2i", 0.0795, 0.4223, 0.2972], ["H", "2i", 0.3409, 0.3257, 0.4692], ["H", "2i", 0.3333, 0.1805, 0.0942], ["H", "2i", 0.36, 0.1476, 0.3002], ["H", "2i", 0.4513, 0.319, 0.8252], ["H", "2i", 0.5155, 0.4285, 0.6155]], "relaxed_in": "r²SCAN+rVV10", "starting_structure": "a measured one from the Crystallography Open Database"}, "values": {"electron_mass_mₑ": 28, "electron_masses_by_direction_mₑ": {"at 3° from b": 10, "at 7° from [10−1]": "over 50", "at 27° from the normal to the bc plane": "over 50"}, "electron_density_of_states_mass_mₑ": 12, "effective_density_of_conduction_states_at_300_K_per_cm3": 1e+21, "distance_to_the_next_conduction_band_of_its_spin_eV": 0.0, "hole_mass_mₑ": 2.6, "hole_masses_by_direction_mₑ": {"along [1−10]": 0.88, "at 3° from [110]": "over 50", "normal to the ab plane": "over 50"}, "hole_density_of_states_mass_mₑ": 6.4, "effective_density_of_valence_states_at_300_K_per_cm3": 4.1e+20, "distance_to_the_next_valence_band_of_its_spin_eV": 0.3}, "ground_state": {"method": "r²SCAN+rVV10", "program": "dft", "energy_above_hull_meV_per_atom": 254, "magnetic_order": "antiferromagnetic"}, "notes_on_the_results": {"notes": ["Electrons: 10.5 mₑ at 3° from b, 81 at 7° from [10−1] and 650 at 27° from the normal to the bc plane, with a harmonic mean of 27.5. Their density-of-states mass, with all bands and valleys, is 12.0 mₑ. At the edge's own wavevector, the next band of its spin lies 0.04 eV higher. Among the states within 0.1 eV of the edge, that vertical distance falls to zero.", "Holes: 0.88 mₑ along [1−10], 79 at 3° from [110] and 2000 normal to the ab plane, with a harmonic mean of 2.62. Their density-of-states mass, with all bands and valleys, is 6.40 mₑ. At the edge's own wavevector, the next band of its spin lies 0.42 eV lower. Among the states within 0.1 eV of the edge, that vertical distance falls to about 0.30 eV.", "The gap of these bands, 1.76 eV, is well under HSE06's, 3.05, but HSE06 can overstate the gaps of such compounds, so either may be the nearer.", "The magnetic cell is twice as large as the crystal's primitive cell. That folds the bands, so the next band can be the same one, brought from another wavevector.", "A check of the slopes at some points suggests that the interpolation makes the electrons about 8% too heavy.", "The remaining notes are on the crystal's structure and ground state.", "Its volume ends 6% smaller than in the measured structure from which it began. The calculation leaves out thermal and zero-point expansion."]}, "run_times": {"this_property": ["r²SCAN+rVV10 single point with band energies, 5 runs (88 atoms, 54 k-points, spin-polarised): from 86 s (bands at 37 k-points) to 5.6 min (bands at 320 k-points) on 16 vCPUs (AMD EPYC), summing to 19 min.", "BoltzTraP2, band interpolation and Boltzmann transport (88 atoms, 8 bands, 542 irreducible k-points): 8 s on 4 vCPUs (AMD EPYC).", "Together these used 5.0 vCPU-hours."]}}